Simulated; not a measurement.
{"formula": "CuGaTe2", "space_group": "I-42d", "property": "relaxed structure and ground state", "method": {"name": "r²SCAN+rVV10", "program": "dft", "spin_orbit_shift_from": {"band gap": "r²SCAN+rVV10+SOC", "formation energy": "r²SCAN+rVV10+SOC"}, "in_general": "The crystal is relaxed with density functional theory in a plane-wave PAW code, using r²SCAN+rVV10, with spin. That is r²SCAN, a meta-GGA functional, with the nonlocal rVV10 term for dispersion forces. DFT starts from a learned potential's guess (PET-MAD or PET-OMat) where that lies near the starting structure, and from the starting structure too where the guess goes far. A few collinear magnetic orders are tried wherever a moment survives, and the relaxation keeps the starting symmetry unless such an order lowers it. All this is at 0 K, for perfectly ordered crystals, without zero-point energy, spin–orbit coupling or a Hubbard U."}, "structure": {"cell": {"a": 6.002, "c": 11.954}, "sites": [["Cu", "4a", 0, 0, 0], ["Ga", "4b", 0, 0, 0.5], ["Te", "8d", 0.2382, 0.25, 0.125]], "relaxed_in": "r²SCAN+rVV10", "starting_structure": "a calculated one from the Materials Project", "before_relaxation": {"space_group": "I-42d", "cell": {"a": 6.025, "c": 12.025}, "sites": [["Cu", "4a", 0, 0, 0], ["Ga", "4b", 0, 0, 0.5], ["Te", "8d", 0.2386, 0.25, 0.125]]}}, "values": {"volume_Å3_per_atom": 26.91, "density_g_per_cm3": 5.99, "formation_energy_eV_per_atom": -0.32, "cohesive_energy_eV_per_atom": 3.36, "band_gap_eV": 0.78, "least_direct_gap_eV": 0.78, "formation_energy_with_spin_orbit_eV_per_atom": -0.311, "band_gap_with_spin_orbit_eV": 0.6, "magnetic_order": "none"}, "measured": ["Measured at an unlisted temperature: a = 5.994 Å and c = 11.910 Å (Hahn et al., Zeitschrift für anorganische und allgemeine Chemie 271, 153, 1953; COD 1542204). The relaxed volume is 0.6% larger. Only the cell is compared, since that entry's coordinates are uncertain."], "notes_on_the_results": {"notes": ["Relaxed CuGaTe₂: space group I-42d, 8 atoms in the primitive cell, 26.91 Å³ per atom, 5.99 g/cm³", "Neighbours: Cu has 4 Te at 2.55 Å [CuTe₄ tetrahedron]. Ga has 4 Te at 2.64 Å [GaTe₄ tetrahedron]. Te has 2 Cu at 2.55 Å and 2 Ga at 2.64 Å.", "Formation energy: −0.320 eV per atom, from fcc Cu (space group Fm-3m), α-Ga (space group Cmce) and trigonal Te (space group P3_121).", "Magnetism: no moments survive from a start with parallel spins.", "Band gap (r²SCAN+rVV10): 0.78 eV, direct, at Γ.", "Band gap in r²SCAN+rVV10, with spin–orbit coupling: 0.60 eV, against 0.78 eV without it. With it the gap is direct, or nearly so.", "In r²SCAN+rVV10 the coupling raises the formation energy by 0.009 eV per atom, to −0.311."]}, "run_times": {"this_calculation": ["r²SCAN+rVV10 single point, 4 runs (8 atoms): from 22 s (6×6×6 k-mesh) to 82 s (75 k-points, spin-polarised) on 4 vCPUs, summing to 2.6 min.", "r²SCAN+rVV10 relaxation (8 atoms, 5×5×5 k-mesh, 4 steps): 1.8 min on 4 vCPUs (Intel Xeon).", "r²SCAN+rVV10 single point with band energies, 2 runs (8 atoms, 5×5×5 k-mesh): 21 s (bands at 13 k-points) and 54 s (bands at 70 k-points) on 4 vCPUs.", "r²SCAN+rVV10+SOC single point with band energies, 2 runs (8 atoms, 75 k-points): 29 s (bands at 8 k-points) and 64 s (with a search for the band edges over many further k-points) on 16 vCPUs (AMD EPYC).", "Together these used 47 vCPU-minutes."]}}